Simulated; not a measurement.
{"material": "amorphous SiO₂/largely crystalline HfO₂ with an oxide layer of 50% Ga and 50% Yb", "family": "dipole layers between amorphous silica and largely crystalline hafnia", "design": {"dopant": "Ga", "codopant": "Yb", "share": 50}, "added_cations_1e14_per_cm2": {"Ga": 3.63, "Yb": 3.63}, "method": "Learned potentials made this structure. NEP89 quenched the two films, and PET-MAD relaxed them, and then, with every mass set to 25 u, melted the middle of the stack at 5000 K, held it at 3200 K for 4.5 ps, cooled it to 1400 K in 9 ps and then to 100 K, and relaxed it. r²SCAN in VASP at 420 eV (PAW, Γ point, dipole correction) then relaxed it for up to 12 steps, towards 0.12 eV/Å. Atoms tagged 0 stayed where the potentials put them, and those tagged 2 moved as one body. A threshold shift is the vacuum step of a blank, which is the same stack with a layer of HfO₂, less this stack's. The learned potential is poor for open 4f shells, so it melted Lu in place of Yb, and only the DFT relaxation tells the two apart. There Yb is trivalent, with its 4f electrons held in the core, so their levels are left out of the gap. Our DFT code has no PAW file of Eu, Gd or Yb with 4f in the core, so VASP calculated these cells. The undoped ones are our DFT code's.", "check_against_measurements": "This method missed its check: for six elements, differences between mean shifts were 0.32 V off, where 0.25 was allowed and predicting no change gives 0.44. That supports a large change's direction, and not its size. The other quantities are unchecked. No measured shift was compared for Ga. No measured shift was compared for Yb.", "limits": "There is no silicon channel, gate metal or fixed charge, and the layer was put at the interface by hand. The potentials have no explicit long-range electrostatics. PET-MAD's energies favour large dipoles more than r²SCAN's do, so it probably exaggerates differences between layers. The slab's free faces can set its gap. The melt's height is fixed by an assumed volume for each oxide, which the added thickness mostly repeats.", "note": "This is one small glass. Its step scatters from glass to glass by 0.6 to 1.2 V, depending on the layer, so only the mean of many is a prediction. A state's shares are of its weight inside VASP's PAW spheres, and another division would give other shares.", "zero_of_the_shifts": "The blank only adds HfO₂ to HfO₂, which should shift nothing, yet its vacuum step lies 0.26 ± 0.05 V from that of the stack with no layer, for an unknown cause. So the zero of these shifts is unsure by about that much, and those from the blank were mostly more negative than the measured ones.", "threshold_shift_of_all_cells_V": {"mean": 0.029, "standard_error": 0.077, "cells": 128, "mean_from_the_stack_with_no_layer": 0.294}, "r2SCAN": {"vacuum_step_hafnia_less_silica_eV": -2.231, "slab_gap_eV": 3.664, "highest_filled_state_shares": {"O": 0.86, "Si": 0.0, "Hf": 0.0, "Ga": 0.01, "Yb": 0.13}, "lowest_empty_state_shares": {"O": 0.15, "Si": 0.0, "Hf": 0.85, "Ga": 0.01, "Yb": 0.0}, "threshold_shift_V": 0.586, "largest_force_left_eV_per_angstrom": 0.244, "dopants": {"Ga": {"effective_coordination_number": 3.66, "oxygen_bond_angstrom": 1.83, "share_of_its_oxygens_on_Si": 0.25, "share_of_its_oxygens_on_Hf": 0.58}, "Yb": {"effective_coordination_number": 4.17, "oxygen_bond_angstrom": 2.126, "share_of_its_oxygens_on_Si": 0.5, "share_of_its_oxygens_on_Hf": 0.31}}, "Si_O_Si_bridges": 43, "oxygens_on_one_Si": 10, "O_O_bonds": 0}, "structure_from_the_learned_potentials": {"cell_angstrom": [10.5, 10.5, 29.0], "elements": "O Si Si O O Si Si O O Si O O Si O O O O O Si O O O O O O O O O Si O O Si O O O Si Si O O O Si O O O Si O O Si O O Si Si Si O Si O O O O Si O O Si Si Si O Si Si O O O O O O Hf O Hf Hf O O O O Hf Hf O Hf O O O O O O Hf Hf O O Hf Hf O O Hf O O Hf Hf O O O O Hf Hf O O Hf O O Hf O O O O O Hf O O Hf O Hf O Hf O O O O Hf O O O Hf O O O O Hf O Ga O O Yb O O O Yb O Yb O Ga O O Yb O O Ga Ga", "tags": "01110100000101101000111101010101000000001111011110100011100101011101100111221122212122111222121122112212222111121121112212121211122222121122112111111111111111111111", "positions_angstrom": [[0.079, 10.281, 7.755], [8.379, 3.266, 11.584], [7.179, 5.698, 10.838], [0.893, 3.734, 9.929], [1.404, 2.57, 7.551], [6.788, 3.204, 9.215], [5.028, 10.358, 7.119], [2.867, 2.865, 5.441], [10.083, 4.404, 7.774], [9.795, 4.608, 6.163], [2.537, 8.238, 8.523], [8.086, 2.722, 10.065], [1.362, 2.436, 5.929], [8.813, 8.532, 11.777], [4.343, 0.372, 11.095], [9.0, 10.304, 5.595], [7.626, 7.012, 10.004], [5.268, 10.115, 8.698], [1.043, 3.939, 8.351], [8.203, 4.44, 5.812], [8.531, 9.25, 9.234], [6.187, 6.122, 12.008], [1.798, 4.36, 12.363], [0.45, 8.829, 10.269], [4.459, 1.349, 6.815], [1.508, 1.772, 11.607], [0.972, 0.906, 5.539], [4.136, 8.264, 10.485], [0.024, 10.211, 6.117], [3.382, 6.582, 12.283], [4.045, 9.175, 6.586], [4.478, 2.052, 10.921], [6.815, 3.069, 7.595], [0.403, 8.743, 5.596], [2.076, 5.134, 7.956], [9.358, 0.05, 8.807], [3.682, 5.298, 8.178], [0.218, 3.483, 5.402], [10.279, 6.094, 5.713], [7.656, 1.917, 5.476], [3.346, 6.812, 10.692], [8.025, 6.206, 16.374], [8.504, 4.884, 11.422], [3.278, 2.982, 10.406], [0.621, 7.326, 6.336], [3.982, 5.644, 9.746], [4.611, 2.414, 12.512], [5.017, 9.6, 10.231], [6.474, 9.312, 10.868], [2.228, 7.192, 6.125], [10.425, 8.777, 11.858], [4.264, 2.882, 6.287], [7.805, 0.562, 6.341], [8.265, 0.832, 7.886], [0.019, 1.18, 11.529], [5.626, 2.245, 9.825], [6.541, 4.732, 9.669], [6.435, 10.212, 6.336], [4.238, 3.925, 7.544], [9.541, 5.418, 16.139], [4.31, 6.599, 7.424], [1.754, 6.722, 10.276], [3.308, 7.849, 7.134], [1.865, 3.32, 11.181], [1.135, 7.799, 9.221], [9.969, 0.869, 10.042], [7.058, 3.302, 6.024], [7.844, 8.523, 10.489], [9.171, 3.839, 16.184], [5.545, 3.432, 5.407], [0.199, 7.421, 7.92], [9.605, 2.368, 12.169], [9.624, 7.147, 19.935], [4.993, 5.868, 17.46], [4.222, 3.744, 22.072], [0.34, 3.747, 23.546], [5.132, 9.004, 19.292], [3.09, 7.108, 17.038], [5.638, 5.499, 21.589], [3.108, 5.494, 21.784], [2.782, 0.243, 23.594], [2.344, 5.426, 17.942], [6.886, 1.993, 23.172], [0.862, 5.432, 19.484], [8.359, 5.494, 21.784], [6.887, 8.993, 23.172], [9.869, 2.0, 17.926], [0.402, 0.172, 16.296], [5.765, 5.035, 14.507], [8.031, 7.243, 23.596], [5.591, 3.747, 23.544], [5.635, 1.997, 21.587], [3.337, 3.576, 17.98], [1.637, 8.992, 23.174], [3.566, 3.697, 16.027], [9.836, 3.786, 19.875], [1.636, 5.493, 23.175], [4.223, 7.244, 22.073], [7.56, 5.266, 19.062], [9.731, 0.305, 19.949], [1.636, 1.993, 23.172], [0.341, 0.247, 23.546], [4.067, 8.883, 17.613], [9.474, 3.744, 22.072], [9.473, 7.246, 22.072], [0.34, 7.249, 23.548], [0.386, 1.998, 21.589], [5.147, 9.016, 13.789], [1.619, 0.021, 19.096], [8.427, 7.096, 18.342], [5.647, 5.714, 19.436], [3.109, 8.993, 21.784], [1.645, 7.224, 19.783], [8.569, 3.663, 18.234], [8.032, 0.243, 23.595], [2.097, 2.003, 17.622], [8.493, 0.342, 18.296], [4.751, 3.786, 19.664], [2.781, 7.241, 23.597], [3.108, 1.996, 21.783], [7.578, 2.183, 19.134], [8.358, 8.995, 21.784], [2.13, 10.373, 17.034], [2.782, 3.743, 23.598], [9.252, 8.936, 18.087], [9.472, 0.245, 22.071], [4.348, 0.266, 19.995], [5.683, 1.726, 19.507], [7.82, 1.054, 16.504], [4.222, 0.245, 22.071], [5.59, 0.248, 23.545], [0.388, 5.499, 21.59], [8.359, 1.995, 21.782], [5.59, 7.247, 23.548], [0.546, 8.79, 19.384], [0.387, 8.997, 21.588], [6.64, 7.63, 18.918], [7.251, 2.981, 12.677], [6.887, 5.493, 23.174], [5.637, 8.997, 21.589], [4.384, 7.197, 19.964], [6.643, 10.377, 18.939], [8.033, 3.743, 23.597], [0.746, 1.902, 19.419], [6.741, 3.678, 17.067], [6.27, 5.216, 16.229], [3.091, 0.643, 15.332], [9.979, 5.592, 17.796], [5.008, 6.988, 13.515], [3.156, 6.838, 15.135], [0.91, 2.745, 14.746], [5.657, 1.897, 14.748], [4.479, 0.379, 13.694], [0.044, 10.325, 12.414], [1.577, 6.084, 13.579], [0.677, 7.743, 12.768], [6.217, 2.001, 16.438], [1.53, 8.41, 17.427], [4.847, 1.904, 17.721], [9.824, 1.794, 15.556], [0.054, 5.968, 15.11], [1.894, 3.61, 19.611], [5.801, 3.39, 13.616], [2.472, 2.41, 15.427]]}, "structure_after_r2SCAN": {"cell_angstrom": [10.5, 10.5, 29.0], "elements": "O Si Si O O Si Si O O Si O O Si O O O O O Si O O O O O O O O O Si O O Si O O O Si Si O O O Si O O O Si O O Si O O Si Si Si O Si O O O O Si O O Si Si Si O Si Si O O O O O O Hf O Hf Hf O O O O Hf Hf O Hf O O O O O O Hf Hf O O Hf Hf O O Hf O O Hf Hf O O O O Hf Hf O O Hf O O Hf O O O O O Hf O O Hf O Hf O Hf O O O O Hf O O O Hf O O O O Hf O Ga O O Yb O O O Yb O Yb O Ga O O Yb O O Ga Ga", "tags": "01110100000101101000111101010101000000001111011110100011100101011101100111221122212122111222121122112212222111121121112212121211122222121122112111111111111111111111", "positions_angstrom": [[0.079, 10.281, 7.755], [8.444, 3.197, 11.472], [7.226, 5.614, 10.811], [0.936, 3.681, 9.923], [1.404, 2.57, 7.551], [6.841, 3.137, 9.203], [5.028, 10.358, 7.119], [2.867, 2.865, 5.441], [10.083, 4.404, 7.774], [9.795, 4.608, 6.163], [2.537, 8.238, 8.523], [8.244, 2.731, 9.915], [1.362, 2.436, 5.929], [8.847, 8.489, 11.789], [4.375, 0.2, 11.038], [9.0, 10.304, 5.595], [7.694, 6.946, 10.007], [5.268, 10.115, 8.698], [1.043, 3.939, 8.351], [8.203, 4.44, 5.812], [8.556, 9.226, 9.242], [6.205, 5.998, 11.949], [2.018, 4.197, 12.271], [0.501, 8.814, 10.334], [4.459, 1.349, 6.815], [1.563, 1.629, 11.482], [0.972, 0.906, 5.539], [4.198, 8.156, 10.397], [0.024, 10.211, 6.117], [3.439, 6.571, 12.264], [4.045, 9.175, 6.586], [4.514, 1.887, 10.869], [6.815, 3.069, 7.595], [0.403, 8.743, 5.596], [2.076, 5.134, 7.956], [9.358, 0.05, 8.807], [3.682, 5.298, 8.178], [0.218, 3.483, 5.402], [10.279, 6.094, 5.713], [7.656, 1.917, 5.476], [3.384, 6.746, 10.676], [8.27, 5.26, 16.055], [8.554, 4.822, 11.422], [3.34, 2.788, 10.249], [0.621, 7.326, 6.336], [3.99, 5.558, 9.751], [4.472, 2.172, 12.475], [5.068, 9.479, 10.156], [6.505, 9.234, 10.865], [2.228, 7.192, 6.125], [10.451, 8.742, 11.911], [4.264, 2.882, 6.287], [7.805, 0.562, 6.341], [8.265, 0.832, 7.886], [0.049, 1.149, 11.524], [5.753, 2.121, 9.877], [6.57, 4.657, 9.66], [6.435, 10.212, 6.336], [4.238, 3.925, 7.544], [9.754, 4.453, 15.716], [4.31, 6.599, 7.424], [1.778, 6.697, 10.278], [3.308, 7.849, 7.134], [1.975, 3.172, 11.079], [1.145, 7.788, 9.233], [9.952, 0.794, 10.084], [7.058, 3.302, 6.024], [7.894, 8.458, 10.485], [9.404, 2.876, 15.695], [5.545, 3.432, 5.407], [0.199, 7.421, 7.92], [9.682, 2.369, 12.151], [10.054, 6.137, 19.502], [5.167, 4.785, 17.224], [4.617, 2.723, 21.618], [0.735, 2.726, 23.092], [5.542, 7.995, 18.893], [3.2, 6.242, 16.953], [6.032, 4.478, 21.135], [3.503, 4.473, 21.33], [3.177, -0.778, 23.141], [2.539, 4.332, 17.437], [7.281, 0.972, 22.718], [1.178, 4.408, 19.013], [8.754, 4.474, 21.33], [7.282, 7.972, 22.719], [10.194, 1.06, 17.517], [0.588, -0.664, 15.82], [5.907, 4.482, 14.335], [8.426, 6.222, 23.142], [5.986, 2.726, 23.09], [6.03, 0.976, 21.133], [3.7, 2.651, 17.557], [2.032, 7.971, 22.72], [3.996, 2.75, 15.603], [10.19, 2.795, 19.438], [2.031, 4.472, 22.721], [4.618, 6.224, 21.62], [7.931, 4.259, 18.677], [10.075, -0.715, 19.493], [2.031, 0.972, 22.718], [0.736, -0.774, 23.092], [4.404, 7.844, 17.315], [9.869, 2.723, 21.618], [9.868, 6.225, 21.619], [0.735, 6.228, 23.094], [0.781, 0.977, 21.135], [5.441, 8.456, 13.888], [1.929, -0.888, 18.605], [8.779, 6.092, 17.962], [6.028, 4.69, 19.059], [3.504, 7.972, 21.33], [2.036, 6.25, 19.01], [8.899, 2.656, 17.777], [8.427, -0.778, 23.141], [2.402, 1.122, 17.173], [8.858, -0.61, 17.802], [5.094, 2.758, 19.276], [3.176, 6.22, 23.143], [3.503, 0.975, 21.329], [7.926, 1.174, 18.69], [8.753, 7.974, 21.33], [2.329, 9.574, 16.497], [3.178, 2.722, 23.144], [9.566, 7.943, 17.679], [9.867, -0.776, 21.617], [4.742, -0.753, 19.571], [6.039, 0.707, 19.049], [8.154, 0.136, 16.053], [4.617, -0.776, 21.618], [5.985, -0.772, 23.091], [0.783, 4.478, 21.136], [8.754, 0.974, 21.328], [5.985, 6.226, 23.094], [0.855, 7.886, 18.874], [0.782, 7.976, 21.134], [6.995, 6.586, 18.526], [7.194, 2.745, 12.335], [7.282, 4.472, 22.72], [6.032, 7.976, 21.136], [4.756, 6.187, 19.563], [7.01, 9.378, 18.447], [8.428, 2.722, 23.143], [1.084, 0.974, 18.966], [7.04, 2.743, 16.707], [6.531, 4.35, 15.998], [3.302, -0.124, 14.858], [10.262, 4.559, 17.361], [5.078, 6.474, 13.59], [3.248, 6.17, 15.016], [1.12, 1.96, 14.37], [6.075, 1.144, 14.296], [4.793, -0.28, 13.348], [-0.049, 10.335, 12.524], [1.663, 5.926, 13.412], [0.729, 7.76, 12.856], [6.547, 1.068, 16.014], [1.736, 7.648, 16.955], [5.181, 0.917, 17.29], [10.039, 0.836, 14.838], [0.163, 5.204, 14.717], [2.26, 2.636, 19.223], [5.838, 2.854, 13.488], [2.723, 1.672, 14.947]]}, "run_times": ["melt and quench of 2 cells with the learned potential PET-MAD, 64 runs (164 atoms): 2,583 to 5,877 s each on 4 vCPUs (AMD EPYC, Intel Xeon).", "r²SCAN relaxation in VASP, 128 runs (164 atoms): 961 to 6,635 s each on 16 vCPUs (AMD EPYC, Intel Xeon).", "HSE06 single point in VASP, 4 runs (164 atoms): 1,147 to 1,885 s each on 16 vCPUs (AMD EPYC, Intel Xeon)."]}